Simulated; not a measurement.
{"stack_from_the_bottom_up": "Al3Sc(111) | about 10 Å of melt-quenched TiN | Al3Sc(111)", "subject": "The electrical resistance and the adhesion of a thin melt-quenched film between two conductors, as at the floor of a via in a chip's wiring.", "series": ["Conductors on both sides of about 10 Å of melt-quenched TiN (what changes is the conductor)", "Films of melt-quenched TiN between two crystals of Al3Sc(111) (what changes is the film's thickness)", "Liners between two crystals of Al3Sc(111) (what changes is the liner, which is one sheet, a film of about 1 nm, or a few such films)"], "method": {"structure": "Plane-wave PAW r²SCAN in our DFT code, at 0 K, with a smooth cutoff centred on 510 eV and no spin–orbit coupling. The slab has 198 atoms and 87 Å², with vacuum beyond it and a dipole correction. Its crystals share one plane lattice, at which each bulk was relaxed along the normal. Each lead's outer planes keep that bulk's spacing, and the upper ones move as one block. The rest was relaxed with 12 k-points in the plane and 0.2 eV of Gaussian smearing, without spin.", "search": "The film's atoms were placed at random and heated to 4750 K between frozen leads, at a chosen density, on the learned potential PET-MAD-XS. It was cooled at once or within up to 7 ps (with every mass set to 40 u), and then briefly warmed to 700 K with the leads and its thickness free. Of 45 such quenches, PET-MAD picked the lowest that kept both leads whole and were nowhere much ordered, or else the least ordered. r²SCAN relaxed 3, which can order one further, and its lowest is given. So they're small samples of a very fast quench, chosen against order, and neither the film's lowest form nor a deposited film.", "resistance": "Landauer transmission at zero bias between two semi-infinite perfect crystals, from plane-wave PAW DFT in our DFT code, in r²SCAN, PBEsol and LDA, all on one structure. The junction's potential comes from a slab of 294 atoms, with about 15 Å or more of each crystal, k-points that span 38 Å or more, a Gaussian smearing of 0.1 eV and no search for lower electronic states. Each crystal's potential comes from a bulk run of its own. The plane waves fade out smoothly around 510 eV in r²SCAN, 480 eV in PBEsol and 510 eV in LDA. The conductance per area, G, is averaged over the electrons' energies at 300 K, with the atoms at rest, and is summed over 74 inequivalent k-points in r²SCAN, on a fixed mesh of 12×12. With G₁ and G₂ the perfect crystals' ballistic conductances, the specific resistance is 1/G − (1/G₁ + 1/G₂)/2, a formula that takes the arriving electrons' directions to be randomised. G is both spins' sum, as if they mixed freely in the crystals. 1 fΩ m² is 10⁻¹⁵ Ω m².", "adhesion": "The stack is parted at the weakest rigid cut that was found, which may run through the film, along one of its faces or just inside a lead. The rigid work of separation leaves each half's atoms as they were. The potentials ranked 106 partings, and r²SCAN their best 2. The relaxed work is the same cut's, and is lowered by any energy that the quenched film frees by rearranging, so that cut or another may relax to much less. The whole film is also parted rigidly from each lead, which strips off any of its light atoms that have bonded to that lead, and can leave one with no neighbour. Each half keeps the stack's plane lattice, and for the relaxed work was shaken and relaxed by r²SCAN, with no search for reconstructions. The energies are single points with 22 k-points and 0.15 eV of smearing, extrapolated to none, each with a search for lower electronic states, which tries other magnetic orders in r²SCAN only. PBEsol and RPBE use r²SCAN's structures, scaled evenly to their own mean volume of the two leads."}, "checks_and_errors": {"resistance": "This method missed its lab check. On sharp joins of 27 pairs of elemental metals, the main method differed from the resistances measured in cold, mostly sputtered multilayers by a factor of 1.8 on average, with 16 too high, and several off by over threefold. A magnet counted by a quarter of the sum of its two spins' resistances. Without the 4 pairs that mix most in those samples the mean factor was 1.6. Where two pairs' measurements differ by over 75%, it ordered them rightly 83% of the time. Through a layer of h-BN it was many orders of magnitude under the one measurement, whose transferred sheet may not have been in clean contact. We found no usable measurement for a conducting liner, a residue or a compound's join. As a second code, SIESTA with TBtrans repeated 88 of our smaller junctions in PBEsol, on the same structures and by the same formula. Of those, 53 had a liner or residue, and 81 were drawn at random. It gave no result on 2 more. It hadn't finished 2 more. Our DFT code's whole resistance differed from SIESTA's by a median 1.9%, and by at most 17%.", "adhesion": "Works of adhesion missed our lab check, on 12 similar pairs, nearly all with Cu. Clean cells at 0 K differed from the measurements, most of which were made hot, by 99% of their size on average (10 too high).", "our_tests_of_these_stacks": "In 12 stacks without a quenched film, longer leads with refined k-points moved the resistance by under 4%, but by 9% through graphene, and in eight denser k-points moved the work by under 1%. The other samples show how much the arrangement matters. No wider repeat or slower quench was tried.", "limits": "Each sample is one small periodic patch, whose atoms are at rest. Semilocal functionals can make an oxide or a nitride conduct too well."}, "layers_in_r²SCAN": {"lower Al3Sc": {"crystal": "L12", "surface_cells": 3, "principal_strains_in_the_plane_percent": [0.0, 0.0], "strain_along_the_normal_percent": 0.0}, "TiN": {"atoms": {"Ti": 39, "N": 39}, "atoms_per_nm2": 89.9, "range_of_their_heights_A": 10.01}, "upper Al3Sc": {"crystal": "L12", "surface_cells": 3, "principal_strains_in_the_plane_percent": [0.0, 0.0], "strain_along_the_normal_percent": 0.0, "least_angle_between_its_closest_rows_and_those_of_the_crystal_below_deg": 0, "orientation": "the lower lead's, turned by 180° about the normal"}}, "resistance": {"by_method": {"r²SCAN": {"specific_resistance_fOhm_m2": 5.45, "conductance_per_fOhm_m2": 0.1369, "perfect_crystal's_ballistic_conductance_per_fOhm_m2": 0.54, "percent_of_channels_reflected": 74.6, "specific_resistance_by_spin_fOhm_m2": {"up": 11.0, "down": 10.9}, "change_in_the_resistance_on_every_other_k_point_percent": 1.6}, "PBEsol": {"specific_resistance_fOhm_m2": 5.16, "conductance_per_fOhm_m2": 0.1426, "perfect_crystal's_ballistic_conductance_per_fOhm_m2": 0.541, "percent_of_channels_reflected": 73.6, "specific_resistance_by_spin_fOhm_m2": {"up": 10.3, "down": 10.3}, "change_in_the_resistance_on_every_other_k_point_percent": 1.3}, "LDA": {"specific_resistance_fOhm_m2": 5.17, "conductance_per_fOhm_m2": 0.1424, "perfect_crystal's_ballistic_conductance_per_fOhm_m2": 0.539, "percent_of_channels_reflected": 73.6, "specific_resistance_by_spin_fOhm_m2": {"up": 10.3, "down": 10.3}, "change_in_the_resistance_on_every_other_k_point_percent": 1.5}}, "range_across_methods_as_percent_of_their_mean": 5.4, "what_it_adds_to_a_via_of_10_by_10_nm_in_r²SCAN_ohm": 54.5, "spin": "r²SCAN's resistance is with spin, and with moments of up to 0.3 μB at or near the film. Without spin the same structure has 5.36 fΩ m² (2% less). PBEsol and LDA lost those moments, which may be an artefact of r²SCAN, so the value without spin is the one to compare across methods.", "r²SCAN_without_spin": {"specific_resistance_fOhm_m2": 5.36, "conductance_per_fOhm_m2": 0.1386, "perfect_crystal's_ballistic_conductance_per_fOhm_m2": 0.54, "percent_of_channels_reflected": 74.3, "change_in_the_resistance_on_every_other_k_point_percent": 1.9}}, "adhesion": {"the weakest cut": {"rigid_work_of_separation_J_m2": {"r²SCAN": 2.55, "PBEsol": 2.67, "RPBE": 2.13}, "relaxed_work_of_separation_J_m2": {"r²SCAN": 2.27, "PBEsol": 2.43, "RPBE": 1.9}, "where": "The cut leaves the film whole, and tears 9 Al + 3 Sc from the upper lead.", "work_functions_of_the_relaxed_faces_in_r²SCAN_eV": {"lower half": 3.88, "upper half": 4.33}}, "lower Al3Sc | TiN": {"rigid_work_of_parting_the_whole_film_from_that_lead_J_m2": {"r²SCAN": 7.41, "PBEsol": 7.41, "RPBE": 6.18}}, "TiN | upper Al3Sc": {"rigid_work_of_parting_the_whole_film_from_that_lead_J_m2": {"r²SCAN": 3.27, "PBEsol": 3.47, "RPBE": 2.67}}}, "other_samples": [{"upper_lead's_orientation": "turned by 180° about the normal from the given form's", "r²SCAN_energy_over_the_given_form_J_m2": 0.093, "r²SCAN_specific_resistance_fOhm_m2": 5.35, "r²SCAN_rigid_work_of_separation_J_m2": 2.47, "r²SCAN_relaxed_work_of_separation_J_m2": 2.16, "notes": ["The film is disordered, apart from any layering.", "The cut leaves the film whole, and tears 9 Al + 3 Sc from the lower lead.", "As the halves relaxed, 3 of the film's 78 atoms moved by over 0.5 Å, and the furthest went 1.3 Å.", "On parting, 1 Al of the leads moved by over 1 Å (up to 1.3), and the relaxed work includes whatever that rebuilding gains."]}, {"r²SCAN_energy_over_the_given_form_J_m2": 0.169, "r²SCAN_specific_resistance_fOhm_m2": 5.48, "r²SCAN_rigid_work_of_separation_J_m2": 2.49, "r²SCAN_relaxed_work_of_separation_J_m2": 1.83, "notes": ["The film is disordered, apart from any layering.", "The cut leaves the film whole, and tears 9 Al + 3 Sc from the lower lead.", "As the halves relaxed, 12 of the film's 78 atoms moved by over 0.5 Å, and the furthest went 1.6 Å."]}], "with_copper_for_comparison": {"Cu(111) | about 10 Å of melt-quenched TiN | Cu(111)": {"specific_resistance_fOhm_m2": {"r²SCAN": 4.5, "PBEsol": 4.15, "LAK": 4.62}, "rigid_work_of_separation_J_m2": {"r²SCAN": 2.14, "PBEsol": 2.34, "RPBE": 1.53}, "notes": ["The cut parts the whole film cleanly from the lower lead."]}}, "bonds_and_charges_in_r²SCAN": {"TiN": {"its_atoms": {"N": {"atoms": 39, "mean_bader_charge_e": -1.91, "mean_hirshfeld_moment_muB": 0.0}, "Ti": {"atoms": 39, "mean_bader_charge_e": 1.48, "mean_hirshfeld_moment_muB": 0.01}}, "their_neighbours": {"N-N": {"shortest_A": 2.61}, "N-Al": {"shortest_A": 1.88, "within_2.3_A": {"for_each_atom": 0.7, "mean_A": 1.98}}, "N-Sc": {"shortest_A": 2.09, "within_2.59_A": {"for_each_atom": 0.3, "mean_A": 2.19}}, "N-Ti": {"shortest_A": 1.89, "within_2.59_A": {"for_each_atom": 4.3, "mean_A": 2.1}}, "Ti-N": {"shortest_A": 1.89, "within_2.59_A": {"for_each_atom": 4.3, "mean_A": 2.1}}, "Ti-Al": {"shortest_A": 2.6, "within_3.19_A": {"for_each_atom": 0.9, "mean_A": 2.89}}, "Ti-Sc": {"shortest_A": 2.88, "within_3.48_A": {"for_each_atom": 0.3, "mean_A": 3.11}}, "Ti-Ti": {"shortest_A": 2.62, "within_3.48_A": {"for_each_atom": 8.4, "mean_A": 2.98}}}, "the_leads'_atoms_that_it_touches_beyond_that_range": {"Al": {"atoms": 18, "mean_bader_charge_e": 0.45, "mean_hirshfeld_moment_muB": 0.0}, "Sc": {"atoms": 6, "mean_bader_charge_e": 1.47, "mean_hirshfeld_moment_muB": 0.0}}}, "the leads' deeper relaxed planes": {"lower Al3Sc": {"Al": {"atoms": 18, "mean_bader_charge_e": -0.45, "mean_hirshfeld_moment_muB": 0.0}, "Sc": {"atoms": 6, "mean_bader_charge_e": 1.28, "mean_hirshfeld_moment_muB": 0.0}}, "upper Al3Sc": {"Sc": {"atoms": 6, "mean_bader_charge_e": 1.28, "mean_hirshfeld_moment_muB": 0.0}, "Al": {"atoms": 18, "mean_bader_charge_e": -0.44, "mean_hirshfeld_moment_muB": 0.0}}}, "net_bader_charge_e_per_nm2": {"lower Al3Sc": 15.2, "TiN": -19.3, "upper Al3Sc": 4.1}}, "notes": ["The film is disordered, apart from any layering: in its most ordered slice of 16 heavy atoms, the strongest Bragg peak off the normal has 0.76 of a lattice's amplitude, against 0.70 for random places.", "Of its 39 N atoms, the lower lead bonds to 10 and the upper to 5. So its formula is only what was put in, and its own metal has less N to itself than in bulk TiN.", "As the halves relaxed, 6 of the film's 78 atoms moved by over 0.5 Å, and the furthest went 1.1 Å.", "On parting, 2 Al of the leads moved by over 1 Å (up to 1.3), and the relaxed work includes whatever that rebuilding gains.", "In PBEsol and LDA: some or all of the moments that the run started with faded.", "The largest moment between the leads is 0.3 μB in r²SCAN, 0.0 μB in PBEsol and 0.0 μB in LDA.", "r²SCAN found moments of up to 0.3 μB in the stack, counting the slab's far faces. The other methods' single points lost them, so those moments may be an artefact of r²SCAN."], "structure": {"about": "The relaxed slab. Its first 24 atoms and its next 24 are perfect crystal, which the lower and the upper lead continue.", "cell_A": [[10.0101, 0.0, 0.0], [-5.005, 8.669, 0.0], [0.0, 0.0, 45.0]], "atoms_A": [["Al", -1.668, 5.779, 8.859], ["Al", 3.337, 2.89, 8.859], ["Al", 8.342, 0.0, 8.859], ["Al", 0.834, 1.445, 8.859], ["Al", 0.834, 7.224, 8.859], ["Al", 5.839, 4.334, 8.859], ["Al", 0.834, 4.334, 8.859], ["Al", 5.839, 1.445, 8.859], ["Al", -4.171, 7.224, 8.859], ["Sc", -1.668, 2.89, 8.859], ["Sc", 3.337, 0.0, 8.859], ["Sc", 3.337, 5.779, 8.859], ["Al", 1.668, 0.0, 6.5], ["Al", 1.668, 5.779, 6.5], ["Al", 6.673, 2.89, 6.5], ["Al", -0.834, 4.334, 6.5], ["Al", 4.171, 1.445, 6.5], ["Al", 4.171, 7.224, 6.5], ["Al", -0.834, 7.224, 6.5], ["Al", 4.171, 4.334, 6.5], ["Al", -0.834, 1.445, 6.5], ["Sc", -3.337, 5.779, 6.5], ["Sc", 1.668, 2.89, 6.5], ["Sc", 6.673, 0.0, 6.5], ["Sc", 0.934, 5.137, 35.309], ["Sc", -4.071, 8.026, 35.309], ["Sc", 5.939, 2.247, 35.309], ["Al", -1.568, 3.692, 35.309], ["Al", 3.437, 6.581, 35.309], ["Al", 3.437, 0.802, 35.309], ["Al", -1.568, 6.581, 35.309], ["Al", 8.442, 0.802, 35.309], ["Al", 3.437, 3.692, 35.309], ["Al", 0.934, 2.247, 35.309], ["Al", 5.939, 5.137, 35.309], ["Al", 0.934, 8.026, 35.309], ["Sc", -0.734, 8.026, 37.668], ["Sc", -0.734, 2.247, 37.668], ["Sc", 4.271, 5.137, 37.668], ["Al", -3.237, 6.581, 37.668], ["Al", 6.773, 0.802, 37.668], ["Al", 1.768, 3.692, 37.668], ["Al", 1.768, 0.802, 37.668], ["Al", 6.773, 3.692, 37.668], ["Al", 1.768, 6.581, 37.668], ["Al", -0.734, 5.137, 37.668], ["Al", 4.271, 8.026, 37.668], ["Al", 4.271, 2.247, 37.668], ["Al", -1.821, 5.806, 16.132], ["Al", 2.906, 2.844, 16.624], ["Al", 3.166, 8.626, 16.254], ["Al", 0.753, 1.257, 15.818], ["Al", 0.789, 7.28, 16.184], ["Al", 5.742, 4.494, 16.231], ["Al", 0.747, 4.435, 15.966], ["Al", 5.871, 1.398, 16.204], ["Al", 5.858, 7.129, 16.089], ["Sc", 8.314, 2.82, 15.868], ["Sc", 3.258, 0.052, 15.925], ["Sc", 3.294, 5.768, 15.991], ["Al", -3.335, 8.643, 13.52], ["Al", 1.649, 5.798, 13.59], ["Al", 6.665, 2.895, 13.514], ["Al", -0.82, 4.383, 13.565], ["Al", 4.184, 1.47, 13.576], ["Al", 4.177, 7.253, 13.615], ["Al", -0.805, 7.189, 13.618], ["Al", 4.191, 4.301, 13.625], ["Al", -0.825, 1.434, 13.499], ["Sc", 6.658, 5.773, 13.687], ["Sc", 1.686, 2.895, 13.792], ["Sc", 6.678, 0.025, 13.721], ["Al", 0.007, 2.894, 11.248], ["Al", 4.997, 0.005, 11.258], ["Al", 4.988, 5.774, 11.256], ["Al", -2.501, 7.219, 11.233], ["Al", 2.498, 4.334, 11.269], ["Al", 7.502, 1.443, 11.222], ["Al", 2.498, 1.452, 11.248], ["Al", 2.5, 7.229, 11.249], ["Al", -2.5, 4.339, 11.231], ["Sc", 5.0, 8.654, 11.203], ["Sc", 0.003, 5.793, 11.231], ["Sc", 5.0, 2.894, 11.218], ["Sc", 0.98, 5.068, 28.317], ["Sc", -4.234, 8.07, 28.128], ["Sc", 5.776, 2.184, 27.99], ["Al", -1.638, 3.67, 28.148], ["Al", 3.48, 6.521, 27.94], ["Al", 3.319, 0.746, 28.209], ["Al", -1.589, 6.56, 28.165], ["Al", 8.344, 0.887, 28.384], ["Al", 3.327, 3.625, 28.136], ["Al", 0.776, 2.278, 27.787], ["Al", 5.967, 5.136, 28.141], ["Al", 1.024, 7.964, 28.175], ["Sc", -0.728, 8.024, 30.607], ["Sc", -0.709, 2.276, 30.6], ["Sc", 4.261, 5.143, 30.541], ["Al", -3.242, 6.573, 30.52], ["Al", 6.751, 0.835, 30.589], ["Al", 1.798, 3.649, 30.559], ["Al", 1.757, 0.789, 30.529], ["Al", 6.77, 3.708, 30.508], ["Al", 1.801, 6.615, 30.53], ["Al", -0.743, 5.14, 30.58], ["Al", 4.271, 8.041, 30.605], ["Al", 4.307, 2.241, 30.566], ["Sc", 2.603, 2.238, 32.905], ["Sc", -2.402, 5.141, 32.905], ["Sc", 2.597, 8.022, 32.925], ["Al", 0.091, 0.797, 32.948], ["Al", 5.109, 3.693, 32.934], ["Al", 0.099, 6.583, 32.95], ["Al", 0.096, 3.685, 32.961], ["Al", 5.101, 6.573, 32.939], ["Al", 5.104, 0.806, 32.955], ["Al", -2.422, 8.023, 32.933], ["Al", 7.591, 2.253, 32.936], ["Al", 2.604, 5.13, 32.935], ["N", 6.628, 5.759, 17.488], ["N", -1.583, 6.503, 24.739], ["N", 1.789, 7.952, 20.836], ["N", 3.394, 6.546, 23.187], ["Ti", 4.971, 5.41, 23.055], ["N", -0.876, 7.15, 22.093], ["N", 0.427, 1.053, 19.909], ["Ti", -0.801, 5.213, 23.261], ["Ti", 0.521, 3.001, 24.509], ["Ti", 0.795, 1.774, 21.907], ["N", 2.861, 5.003, 26.839], ["N", 1.578, 5.792, 17.225], ["N", -2.393, 4.226, 22.191], ["N", 1.391, 8.192, 24.907], ["Ti", 6.919, 3.738, 25.683], ["Ti", 2.326, 7.292, 18.631], ["N", -0.703, 1.306, 17.034], ["N", 1.79, 2.785, 18.203], ["N", 9.107, 0.547, 22.245], ["N", -0.842, 4.289, 17.092], ["Ti", 5.032, 8.325, 23.759], ["Ti", -0.111, 5.697, 18.324], ["Ti", 4.88, 0.147, 18.523], ["Ti", 2.29, 4.53, 18.908], ["Ti", 4.848, 0.534, 21.446], ["Ti", 2.344, 8.222, 23.014], ["Ti", -4.514, 7.931, 20.893], ["Ti", 6.406, 3.077, 20.957], ["Ti", 5.014, 2.917, 18.362], ["N", 8.012, 2.65, 19.675], ["Ti", -0.174, 2.535, 18.559], ["N", -3.756, 7.111, 22.635], ["Ti", 5.054, 8.52, 18.252], ["N", 5.161, 8.085, 25.797], ["N", 3.809, 3.767, 23.308], ["N", 0.234, 6.555, 27.036], ["N", 6.52, 2.982, 17.027], ["N", 5.416, 2.571, 25.823], ["Ti", 2.406, 1.37, 19.495], ["N", 5.656, 5.087, 24.959], ["N", 4.934, 1.771, 19.914], ["N", 4.168, 1.506, 17.149], ["N", 0.08, 3.437, 22.546], ["N", 1.269, 1.191, 23.811], ["N", -1.423, 5.631, 19.794], ["Ti", 4.127, 3.963, 25.413], ["Ti", 2.037, 4.814, 22.993], ["Ti", 1.818, 6.326, 25.688], ["Ti", 8.29, 0.067, 25.923], ["N", 2.827, 1.609, 21.451], ["N", 0.877, 4.995, 24.588], ["Ti", 3.721, 3.547, 21.12], ["Ti", -0.678, 5.102, 25.876], ["Ti", 3.235, 6.375, 21.07], ["N", 6.391, 1.546, 22.428], ["N", -1.366, 3.538, 24.774], ["Ti", 0.476, 6.415, 20.819], ["Ti", 8.111, 2.468, 23.119], ["Ti", 8.275, 0.791, 20.493], ["Ti", 5.655, 1.304, 24.361], ["N", 5.134, 5.16, 21.046], ["Ti", 3.063, 1.995, 23.384], ["N", 3.718, 0.695, 24.675], ["Ti", -2.755, 5.922, 21.256], ["Ti", -0.59, 7.943, 25.787], ["N", -2.29, 7.974, 27.019], ["N", 4.062, 7.482, 19.594], ["Ti", 5.057, 5.574, 19.049], ["Ti", 7.551, 4.213, 18.496], ["Ti", -3.409, 6.64, 25.765], ["Ti", -2.063, 7.839, 23.391], ["N", 2.09, 4.753, 20.951], ["N", 4.066, 4.335, 17.34], ["N", 6.53, 0.015, 17.427], ["Ti", -0.836, 3.942, 20.82], ["Ti", 1.899, 0.74, 25.695], ["N", -0.913, 7.196, 17.201], ["Ti", -2.414, 7.084, 18.703]]}, "run_times": ["r²SCAN relaxation of a bulk crystal, in our DFT code (4 atoms): 11 s on 16 vCPUs (AMD EPYC).", "r²SCAN relaxation of the bulk crystals on their common plane lattice, in our DFT code (4 atoms): 20 s on 16 vCPUs (AMD EPYC).", "melting and quenching of the film with the learned potentials PET-MAD-XS and PET-MAD (198 atoms): 1,579 s on 16 vCPUs (AMD EPYC).", "r²SCAN relaxation of the stack, in our DFT code, 3 runs (198 atoms): 46 to 60 s each on one H200.", "r²SCAN single point, in our DFT code, 25 runs (48 to 198 atoms): 21 to 289 s each on one H200.", "search for the weakest rigid cut with the learned potentials PET-MAD-XS and PET-MAD, 3 runs (198 atoms): 185 to 229 s each on 16 vCPUs (AMD EPYC).", "r²SCAN relaxation of one of the parted halves, in our DFT code, 6 runs (48 to 150 atoms): 9 to 57 s each on one H200.", "PBEsol relaxation of a bulk crystal, in our DFT code (4 atoms): 15 s on 16 vCPUs (AMD EPYC).", "PBEsol single point, in our DFT code, 9 runs (48 to 198 atoms): 14 to 46 s each on one H200.", "RPBE relaxation of a bulk crystal, in our DFT code (4 atoms): 18 s on 16 vCPUs (AMD EPYC).", "RPBE single point, in our DFT code, 9 runs (48 to 198 atoms): 14 to 50 s each on one H200.", "r²SCAN transmission in our DFT code, 3 runs (294 atoms): 260 to 282 s each on one H200.", "PBEsol transmission in our DFT code (294 atoms): 210 s on one H200.", "LDA transmission in our DFT code (294 atoms): 248 s on one H200.", "r²SCAN transmission in our DFT code (294 atoms): 137 s on one H100."]}